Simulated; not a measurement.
{"formula": "Rb2Bi2NpS6", "space_group": "C2/m", "property": "electric field gradients and quadrupole couplings", "method": {"name": "r²SCAN+rVV10", "program": "dft", "known_error": "In our tests on 74 crystals, none a known magnet or with a U, 83 quadrupole couplings lay typically 10% from the measured ones, but small ones can be far off, and in four salts with nearly degenerate d orbitals Fe's Mössbauer splittings were mostly 1.6 to 3 times too large."}, "notes": ["The gradients are for atoms at rest. Vzz is the tensor's principal value of largest size. A coupling is the size of eQVzz/h, for the isotope's tabulated quadrupole moment Q (Stone, IAEA, INDC(NDS)-0833, 2021, and for Bi arXiv:2503.19488). A site's number counts its element's sites in the structure's order. The gradients are calculated with harder PAW data than usual, which can change the gradients at elements other than Bi by about a tenth.", "Spin–orbit coupling is left out, which can move the gradients at and beside Bi and Np. In our tests it moved some heavy elements' by next to nothing, and Bi's in Bi₂Se₃ by over half.", "The gradients are those of the magnetic state, whose order, uneven filling of the orbitals or slight distortion can give a site a gradient or an asymmetry that the structure's symmetry forbids. Where it makes a site's atoms differ, the largest is given. An NQR line leaves out the hyperfine field of that order, which would split it.", "The remaining notes are on the crystal's structure and ground state.", "A partly filled 5f shell has several states in r²SCAN, and a calculation can end in one that is up to 0.1 eV per atom above the lowest, with another gap and another ranking of the magnetic orders.", "The ground state's moments on neptunium are the spins alone, without the orbital moments that spin–orbit coupling brings. The real moments on neptunium, and their order, may be quite different, or they may vanish.", "r²SCAN puts the filled 5f levels of neptunium too high and the empty ones too low, so the real gap may be much wider than r²SCAN's.", "With spin–orbit coupling a gap in r²SCAN+rVV10 is usually too narrow, so it needn't be nearer the real one than the gap without.", "r²SCAN+rVV10 can choose the wrong magnetic order, or give one to a crystal that really has none."], "caution": "Some of these results are doubtful; see the notes after them.", "structure": {"cell": {"a": 7.05, "b": 12.177, "c": 8.133, "beta": 107.47}, "sites": [["Rb", "4g", 0, 0.1713, 0], ["Bi", "4h", 0, 0.3326, 0.5], ["Np", "2c", 0, 0, 0.5], ["S", "4i", 0.2505, 0, 0.3059], ["S", "8j", 0.2274, 0.1611, 0.6943]], "relaxed_in": "r²SCAN+rVV10", "starting_structure": "a calculated one from the Alexandria database"}, "values": {"sites": {"Rb": {"Vzz_1e21_V_per_m2": -4.87, "asymmetry": 0.25, "isotope": "87Rb", "quadrupole_coupling_size_MHz": 15.7, "highest_NQR_line_MHz": 7.94}, "Bi": {"Vzz_1e21_V_per_m2": -4.12, "asymmetry": 0.97, "isotope": "209Bi", "quadrupole_coupling_size_MHz": 42.0, "highest_NQR_line_MHz": 6.44}, "Np": {"Vzz_1e21_V_per_m2": null}, "S1": {"Vzz_1e21_V_per_m2": -5.17, "asymmetry": 0.02, "isotope": "33S", "quadrupole_coupling_size_MHz": 8.68, "highest_NQR_line_MHz": 4.34}, "S2": {"Vzz_1e21_V_per_m2": -5.52, "asymmetry": 0.1, "isotope": "33S", "quadrupole_coupling_size_MHz": 9.26, "highest_NQR_line_MHz": 4.64}}}, "ground_state": {"method": "r²SCAN+rVV10", "program": "dft", "energy_above_hull_meV_per_atom": 0, "magnetic_order": "antiferromagnetic"}, "notes_on_the_results": {"notes": ["In 10²¹ V/m², Vzz comes out as +13.0 (asymmetry 0.23) at Np. That isn't given as a value, since the f shell may be partly filled, and this calculation can't be relied on for which of its orbitals are filled.", "By Löwdin's projections, Bi's p orbital along the axis of Vzz holds 0.73 electrons, and the two across it 0.70 each on average. These counts move charge from anions to cations, so they compare only between sites with like neighbours, and to about 0.03 electron. In our tests an imbalance of under 0.2 electron followed the gradient poorly.", "Where the asymmetry is near 1, Vzz's sign and axis say little."]}, "run_times": {"this_property": ["r²SCAN+rVV10 single point with electric field gradients (22 atoms, 72 k-points, spin-polarised, 800 eV cutoff): 22 min on 32 vCPUs (Intel Xeon).", "r²SCAN+rVV10 single point (22 atoms, 72 k-points, spin-polarised): 9.4 min on 16 vCPUs (Intel Xeon).", "Together these used 14 vCPU-hours."]}}